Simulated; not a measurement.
{"subject": "anatase TiO₂ with Ta on 6.25% of the Ti sites (1.8×10²¹ cm⁻³)", "series": ["Dopants on 6.25% of the Ti sites of anatase TiO₂ (1.8×10²¹ cm⁻³)", "Ta on Ti in anatase TiO₂"], "host": {"name": "anatase TiO₂", "space_group": "I4_1/amd", "conventional_vectors_ang": {"a": [3.778, 0.0, 0.0], "b": [0.0, 3.778, 0.0], "c": [0.0, 0.0, 9.58]}, "about": "Its lattice was relaxed beforehand in our DFT code, with r²SCAN.", "conduction_edge_at": "Γ", "valence_edge_at": "0.86 of the way from Γ to X"}, "cell": {"about": "One neutral dopant in a periodic cell with the undoped lattice, so the dopants form an ordered array, all of them substitutional, with no pairs, clusters or compensating defects. It doesn't show whether so much can be dissolved, or how much of it would be active in a real sample. In particular, one neutral dopant can't form a negative DX centre by taking another's electron.", "formula": "Ti15O32Ta", "nearest_dopants_apart_ang": 7.6, "vectors_ang": [[-7.555, 0.0, 0.0], [0.0, -7.555, 0.0], [-3.778, -3.778, 9.58]]}, "structure": {"method": "r²SCAN in VASP 6.6.1 (our patched build), on a k-mesh of 4×4×4, shifted off Γ, with our own optimiser. PBEsol first relaxed 6 starts with no symmetry in a cell of 96 atoms: the dopant on its site, with its neighbours moved out or in, with a bond broken in either of two ways, and shaken. r²SCAN then relaxed the lowest few there, each with the symmetry that it nearly had, and the best once more with no symmetry and a bond stretched. The lowest, and up to three others that might be lower at this concentration, were then relaxed in this cell. A form with less symmetry is taken only if it's lower by about 0.03 eV. In r²SCAN, a dopant whose valence differs from the replaced atom's began with a moment, and unless one is given lost it, or was lower without it. A hybrid's own relaxation, which wasn't run, might trap a carrier that this leaves free.", "site": "Ti site, beside 6 O", "point_group": "-42m", "keeps_the_site's_symmetry": true, "dopant's_move_ang": 0.0, "bonds_ang": ["O 1.946", "O 1.946", "O 1.946", "O 1.946", "O 2.010", "O 2.010"], "the_replaced_atom's_bonds_ang": ["O 1.932", "O 1.932", "O 1.932", "O 1.932", "O 1.988", "O 1.988"], "atoms_near_the_dopant_ang": ["Ta 0.000 0.000 0.000", "O 0.000 -1.900 -0.421", "O 1.900 0.000 0.421", "O 0.000 1.900 -0.421", "O -1.900 0.000 0.421", "O 0.000 0.000 2.010", "O 0.000 0.000 -2.010", "Ti 1.922 0.000 2.470", "Ti 0.000 -1.922 -2.470", "Ti -1.922 0.000 2.470", "Ti 0.000 1.922 -2.470", "Ti 3.777 0.000 -0.015"]}, "lattice_strain": {"method": "r²SCAN in VASP 6.6.1 (our patched build): the doped cell's stress, less the undoped cell's and corrected for the plane waves' cutoff and the forces left on its atoms, over the host's stiffness. This is the strain that would free the cell, to first order, averaged over the dopant's orientations. It includes the free carriers' own effect. The bands below are at the undoped lattice, and the gap's further change is the undoped host's under this strain, in r²SCAN.", "known_error": "Against measured lattices, for 17 dopants in Si, Ge, diamond, GaAs, GaSb and two oxides, the median error in the strain over the dopants' density was 0.25 Å³, or 9%, with every sign right, which passed our check. In those oxides, Nb's in SrTiO₃ was 1% too large, and Sn's in In₂O₃ 37% too small. It has no layered host.", "mean_linear_strain_percent": 0.306, "by_axis_percent": {"across c": 0.505, "along c": -0.09}, "linear_strain_over_the_dopants'_density_ang3": 1.67, "gap's_further_change_eV": -0.035}, "bands": {"method": "Each method is a self-consistent run in VASP 6.6.1 (our patched build) on the structure above, with a Gaussian smearing of 0.08 eV and no spin–orbit coupling. Our own script unfolds its orbitals by projecting them on the host's Bloch states. A doped cell's band edge is where most of the weight of the host's edge state has gone, so the dopant's own states may lie in the gap beyond it. Where the dopant splits degenerate states, an edge or valley is the mean of those that fold onto one k-point of the cell. Changes are from the same cell with no dopant, and an edge's own shift is against the mean potential at the cores of the host's atoms beyond the dopant's neighbours. A share on an atom is that of the weight within all the atoms' spheres. Carriers count as free where over half of their orbital (or 35%, if that gives a whole number of them) lies on the host's few states nearest the edge, or nearly all on its nearest dozen, and the edge itself holds some. Two filled orbitals that share one such state evenly count as one. The plane waves reach 430 eV, with the PAW files O_GW, Ta_pv and Ti_sv. The undoped host's Fermi surface for that many carriers comes from fine k-meshes of its primitive cell, in the same method, at 0 K, and gives the rigid bands' values. The unfolded band's shift and slope at 4 pairs of k-points then give the values with the dopant, and those with the same carriers in a uniform background in its place. Those points lie away from the array's Bragg planes, on HSE06's surface for the nearest of 0.5, 1, 2 or 3 carriers in the cell. An ordered array also slows an orbital just by mixing in the host's states that it folds nearby, as a random alloy wouldn't. So the slope is divided by that which the same mixture of up to 14 of the nearest would have in the rigid bands. The Fermi level and the edges keep the array's repulsion between those states, except among nearly level ones, whose mean is taken. The optical mass is ne²/ε₀ωp², with ωp unscreened, so a measured plasma edge lies lower by about √ε∞. It has no enhancement by phonons. None of these functionals has the carriers' dynamical screening, which narrows a real doped crystal's gap, and only the hybrid has part of their exchange. The array folds host states near the conduction edge onto each other, and the dopant's self-consistent potential mixes them. The scattering potential is the root-mean-square matrix element between those that first become nearly level, about 0.12 eV from the edge and 0.66 Å⁻¹ apart, times the cell's volume. Where a second band is nearly level at the same wavevector, the mean includes the element with it too, which may be zero by symmetry. In the Born approximation the rate of scattering between them goes as its square. It isn't a mobility, and says nothing of scattering between other states. It's left out where the dopant mixes them strongly with further levels.", "known_error": "The masses missed our check against measured plasma energies: for 10 pairs of host and dopant, HSE06's median error was 32%, and the meta-GGAs' 19 to 34%. In HSE06, Mo in In₂O₃ got no mass, and counts as a miss. P in Ge was within 1%, Sn in In₂O₃ about 10% too light, C in GaAs 45% too heavy, and Nb in SrTiO₃ 65% too light. Two labs' masses for Al in ZnO themselves differ by a factor of 1.8. The rise of the absorption edge, or of the Fermi level over the valence edge, missed our check: for 10 donors in oxides and GaN, HSE06's was always above the measured one, by a median of 0.24 eV, or 82%, and the meta-GGAs' by 0.23 to 0.29 eV. It had the right order in 39 of the 41 pairs of one lab's samples that differ by over 0.05 eV. The gap's narrowing by carriers missed our check: for Si in β-Ga₂O₃ and Zn in GaAs, HSE06 gave only about 12% of that inferred from measurements, and the meta-GGAs about 5%. In our tests on F in ZnO and Al in Si, a cutoff of 620 eV with finer grids moved the meta-GGAs' change of gap, Fermi level and mass by at most 1%. For Al in 54 atoms of Si, a finer k-mesh moved HSE06's by 3%, 1% and under 1%. The array's shape matters. For 147 dopants in two shapes of cell, scaled to one concentration, r²SCAN's change of gap differed by a median of 0.012 eV (28% of it), and for one in ten by over 0.04 eV, or more than its own size. Between two shapes of cell, for 120 donors and acceptors in r²SCAN, the dopant's effect on the Fermi level differed by a median of 0.006 eV (2% of its depth), and for one in ten by over 0.04 eV (9%). Its effect on the mass differed by under 4% of the mass for nine in ten.", "HSE06, a screened hybrid": {"k_mesh": "3×3×3, through Γ", "spin": "It was run without spin.", "outcome": "Each dopant gives 1 free electron to the host's conduction band, or 1.8×10²¹ cm⁻³.", "undoped_gap_eV": 3.605, "gap_change_eV": -0.008, "conduction_edge": {"shift_eV": -0.141, "weight_kept_percent": 99, "on_the_dopant_percent": 3.9}, "valence_edge": {"shift_eV": -0.134, "weight_kept_percent": 99, "on_the_dopant_percent": 0.2}, "free_electrons": {"with_the_dopant": {"fermi_level_above_the_conduction_edge_eV": 0.55, "fermi_level_above_the_valence_edge_eV": 4.147, "optical_mass_in_electron_masses": 0.937, "unscreened_plasma_energy_eV": 1.64}, "undoped_in_a_uniform_background": {"gap_change_eV": -0.06, "fermi_level_above_the_conduction_edge_eV": 0.54, "optical_mass_in_electron_masses": 0.95, "unscreened_plasma_energy_eV": 1.63}, "undoped_with_rigid_bands": {"fermi_level_above_the_conduction_edge_eV": 0.495, "optical_mass_in_electron_masses": 1.01, "optical_mass_by_axis": {"across c": 0.697, "along c": 10.6}, "unscreened_plasma_energy_eV": 1.58, "states_at_the_fermi_level_per_eV_cm3": 7.6e+21}}, "band_at_the_fermi_surface": {"slope_over_the_undoped_band's": 1.08, "at_each_pair_of_k_points": [1.14, 1.1, 1.06, 1.06], "with_only_the_seven_nearest_put_down_to_the_array": 1.08, "with_the_array's_own_slowing": 1.08, "weight_kept_percent": 99, "on_the_dopant_percent": 3.1, "mostly_in_its_shell": "d", "on_the_replaced_atom_when_undoped_percent": 6.0}}, "r²SCAN, a meta-GGA": {"k_mesh": "6×6×6, shifted off Γ", "spin": "It was run without spin.", "outcome": "Each dopant gives 1 free electron to the host's conduction band, or 1.8×10²¹ cm⁻³.", "undoped_gap_eV": 2.548, "gap_change_eV": 0.14, "conduction_edge": {"shift_eV": 0.023, "weight_kept_percent": 99, "on_the_dopant_percent": 3.2}, "valence_edge": {"shift_eV": -0.117, "weight_kept_percent": 99, "on_the_dopant_percent": 0.2}, "free_electrons": {"with_the_dopant": {"fermi_level_above_the_conduction_edge_eV": 0.458, "fermi_level_above_the_valence_edge_eV": 3.147, "optical_mass_in_electron_masses": 1.1, "unscreened_plasma_energy_eV": 1.52}, "undoped_in_a_uniform_background": {"gap_change_eV": 0.085, "fermi_level_above_the_conduction_edge_eV": 0.45, "optical_mass_in_electron_masses": 1.11, "unscreened_plasma_energy_eV": 1.51}, "undoped_with_rigid_bands": {"fermi_level_above_the_conduction_edge_eV": 0.449, "optical_mass_in_electron_masses": 1.11, "optical_mass_by_axis": {"across c": 0.758, "along c": 13.5}, "unscreened_plasma_energy_eV": 1.51, "states_at_the_fermi_level_per_eV_cm3": 8.6e+21}, "rigid_bands'_change_with_spin_orbit_coupling": {"fermi_level's_depth_eV": 0.0, "optical_mass_percent": 0}}, "band_at_the_fermi_surface": {"slope_over_the_undoped_band's": 1.01, "at_each_pair_of_k_points": [1.03, 1.02, 1.0, 1.0], "with_only_the_seven_nearest_put_down_to_the_array": 1.01, "with_the_array's_own_slowing": 1.0, "weight_kept_percent": 99, "on_the_dopant_percent": 2.5, "mostly_in_its_shell": "d", "on_the_replaced_atom_when_undoped_percent": 6.0}, "scattering_potential_for_electrons_eV_ang3": 2.0}, "TASK, a meta-GGA made for band gaps": {"k_mesh": "6×6×6, shifted off Γ", "spin": "It was run without spin.", "outcome": "Each dopant gives 1 free electron to the host's conduction band, or 1.8×10²¹ cm⁻³.", "undoped_gap_eV": 2.994, "gap_change_eV": 0.172, "conduction_edge": {"shift_eV": 0.048, "weight_kept_percent": 99, "on_the_dopant_percent": 3.0}, "valence_edge": {"shift_eV": -0.124, "weight_kept_percent": 99, "on_the_dopant_percent": 0.2}, "free_electrons": {"with_the_dopant": {"fermi_level_above_the_conduction_edge_eV": 0.442, "fermi_level_above_the_valence_edge_eV": 3.608, "optical_mass_in_electron_masses": 1.11, "unscreened_plasma_energy_eV": 1.5}, "undoped_in_a_uniform_background": {"gap_change_eV": 0.104, "fermi_level_above_the_conduction_edge_eV": 0.435, "optical_mass_in_electron_masses": 1.12, "unscreened_plasma_energy_eV": 1.5}, "undoped_with_rigid_bands": {"fermi_level_above_the_conduction_edge_eV": 0.431, "optical_mass_in_electron_masses": 1.13, "optical_mass_by_axis": {"across c": 0.773, "along c": 13.2}, "unscreened_plasma_energy_eV": 1.5, "states_at_the_fermi_level_per_eV_cm3": 8.7e+21}}, "band_at_the_fermi_surface": {"slope_over_the_undoped_band's": 1.01, "at_each_pair_of_k_points": [1.03, 1.02, 1.0, 1.0], "with_only_the_seven_nearest_put_down_to_the_array": 1.01, "with_the_array's_own_slowing": 1.0, "weight_kept_percent": 99, "on_the_dopant_percent": 2.3, "mostly_in_its_shell": "d", "on_the_replaced_atom_when_undoped_percent": 6.0}, "scattering_potential_for_electrons_eV_ang3": 4.0}, "LAK, a meta-GGA made for gaps and bonding": {"k_mesh": "6×6×6, shifted off Γ", "spin": "It was run without spin.", "outcome": "Each dopant gives 1 free electron to the host's conduction band, or 1.8×10²¹ cm⁻³.", "undoped_gap_eV": 2.74, "gap_change_eV": 0.145, "conduction_edge": {"shift_eV": 0.024, "weight_kept_percent": 99, "on_the_dopant_percent": 3.1}, "valence_edge": {"shift_eV": -0.121, "weight_kept_percent": 99, "on_the_dopant_percent": 0.2}, "free_electrons": {"with_the_dopant": {"fermi_level_above_the_conduction_edge_eV": 0.446, "fermi_level_above_the_valence_edge_eV": 3.331, "optical_mass_in_electron_masses": 1.13, "unscreened_plasma_energy_eV": 1.49}, "undoped_in_a_uniform_background": {"gap_change_eV": 0.086, "fermi_level_above_the_conduction_edge_eV": 0.438, "optical_mass_in_electron_masses": 1.14, "unscreened_plasma_energy_eV": 1.49}, "undoped_with_rigid_bands": {"fermi_level_above_the_conduction_edge_eV": 0.437, "optical_mass_in_electron_masses": 1.14, "optical_mass_by_axis": {"across c": 0.781, "along c": 13.4}, "unscreened_plasma_energy_eV": 1.49, "states_at_the_fermi_level_per_eV_cm3": 8.8e+21}}, "band_at_the_fermi_surface": {"slope_over_the_undoped_band's": 1.01, "at_each_pair_of_k_points": [1.03, 1.02, 1.0, 1.0], "with_only_the_seven_nearest_put_down_to_the_array": 1.0, "with_the_array's_own_slowing": 1.0, "weight_kept_percent": 99, "on_the_dopant_percent": 2.4, "mostly_in_its_shell": "d", "on_the_replaced_atom_when_undoped_percent": 6.0}, "scattering_potential_for_electrons_eV_ang3": 3.0}, "agreement": "The methods agree on the number of free carriers. At the undoped lattice the gap changes by no more than 0.01 eV in HSE06, and widens in r²SCAN, TASK and LAK. Against the rigid bands', the optical mass changes by no more than 8% in HSE06, r²SCAN, TASK and LAK."}, "run_times": ["PBEsol relaxation of a doped cell in VASP, 7 runs (96 atoms): 560 to 2,235 s each on 16 vCPUs (AMD EPYC, Intel Xeon).", "r²SCAN relaxation of a doped cell in VASP, 7 runs (48 to 96 atoms): 809 to 3,848 s each on 32 vCPUs (AMD EPYC).", "r²SCAN bands of the doped cell in VASP (48 atoms): 957 s on 32 vCPUs (AMD EPYC).", "r²SCAN stress of the doped cell in VASP (48 atoms): 2,366 s on 16 vCPUs (Intel Xeon).", "r²SCAN stress of the undoped cell in VASP (48 atoms): 1,347 s on 16 vCPUs (AMD EPYC).", "r²SCAN bands of the undoped cell in VASP (48 atoms): 564 s on 32 vCPUs (AMD EPYC).", "r²SCAN bands of the undoped cell with carriers in a uniform background in VASP (48 atoms): 465 s on 32 vCPUs (AMD EPYC).", "TASK bands of the doped cell in VASP (48 atoms): 818 s on 32 vCPUs (AMD EPYC).", "TASK bands of the undoped cell in VASP (48 atoms): 972 s on 32 vCPUs (AMD EPYC).", "TASK bands of the undoped cell with carriers in a uniform background in VASP (48 atoms): 4,477 s on 32 vCPUs (AMD EPYC).", "LAK bands of the doped cell in VASP (48 atoms): 601 s on 32 vCPUs (AMD EPYC).", "LAK bands of the undoped cell in VASP (48 atoms): 686 s on 32 vCPUs (AMD EPYC).", "LAK bands of the undoped cell with carriers in a uniform background in VASP (48 atoms): 385 s on 32 vCPUs (Intel Xeon).", "HSE06 bands of the doped cell in VASP (48 atoms): 10,289 s on 32 vCPUs (AMD EPYC).", "HSE06 bands of the undoped cell in VASP (48 atoms): 7,617 s on 32 vCPUs (AMD EPYC).", "HSE06 bands of the undoped cell with carriers in a uniform background in VASP (48 atoms): 8,628 s on 32 vCPUs (AMD EPYC)."]}